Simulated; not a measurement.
{"series": "A molecule parts over two of the surface's atoms (the etchant: HCl; the proton's relay: none; the cation's halogens: F; the atoms to which its halves are drawn: a cation and O)", "what_changes": "the surface and its site", "about": "These values are gathered from the members' own records, and the series may have further members that aren't given here. A pair of members is compared in the methods that have both. The methods disagree on it if two put it in opposite orders, each by more than any stated margin, and it's otherwise too close to tell if one is within that margin. Signs are counted likewise. A percentage is null where the mean size is within the margin. Agreement between methods doesn't show that they're right.", "quantities": [{"quantity": "the barrier from the lowest earlier minimum on the surface to the saddle, in eV", "methods_and_checks": ["Plane-wave PAW DFT on slabs in the DFT code, with no zero-point terms. A learned potential proposed the structures, r²SCAN+rVV10 converged them, and any other method is a single point on those. This sort of step hasn't been checked against measurements. Where 17 saddles from the same search were set against experiments, mostly for small molecules on silicon and metals, r²SCAN+rVV10's energy from the gas was off by 0.38 eV on average (70% of their mean size), and too low in 16. RPBE has no dispersion term, so can put a state that dispersion binds, as it does a large adsorbed molecule, far too high. The methods' agreement is therefore also counted without it."], "members": [{"member": "fluorinated anatase TiO₂(001), with 4.7 terminal F per nm²; site 1, Ti and O", "note": "Its own record lists a doubt. Its path starts after some of the surface's atoms have changed their bonds, whose barrier wasn't calculated. ", "r²SCAN+rVV10": 0.36, "HSE06-D3(BJ)": 0.33, "rev-vdW-DF2": 0.33, "RPBE": 0.22, "ωB97M-V": 0.42}, {"member": "fluorinated rutile SnO₂(110), with 4.7 terminal F and 4.7 bridging F per nm²; site 1, Sn and O", "note": "The reacting atom loses a halogen on the way, so the path doesn't end in the named product."}, {"member": "fluorinated rutile TiO₂(110), with 5.2 terminal F and 5.2 bridging F per nm²; site 1, Ti and O", "note": "Its own record lists a doubt. ", "r²SCAN+rVV10": 1.52, "HSE06-D3(BJ)": 1.74, "rev-vdW-DF2": 1.48, "RPBE": 1.64, "ωB97M-V": 1.79}], "agreement": {"margin": 0.03, "all methods but RPBE": {"on_each_member's_sign": {"agree": 2, "disagree": 0}, "on_each_pair's_order": {"agree": 1, "disagree": 0}}, "all methods": {"on_each_member's_sign": {"agree": 2, "disagree": 0}, "on_each_pair's_order": {"agree": 1, "disagree": 0}}, "HSE06-D3(BJ) against r²SCAN+rVV10": {"on_each_member's_sign": {"agree": 2, "disagree": 0}, "on_each_pair's_order": {"agree": 1, "disagree": 0}, "mean_difference": 0.095, "mean_absolute_difference_as_percent_of_the_mean_size": 13.3, "mean_absolute_difference_in_changes_between_members_as_percent_of_their_mean_size": 21.6}, "rev-vdW-DF2 against r²SCAN+rVV10": {"on_each_member's_sign": {"agree": 2, "disagree": 0}, "on_each_pair's_order": {"agree": 1, "disagree": 0}, "mean_difference": -0.035, "mean_absolute_difference_as_percent_of_the_mean_size": 3.7, "mean_absolute_difference_in_changes_between_members_as_percent_of_their_mean_size": 0.9}, "ωB97M-V against r²SCAN+rVV10": {"on_each_member's_sign": {"agree": 2, "disagree": 0}, "on_each_pair's_order": {"agree": 1, "disagree": 0}, "mean_difference": 0.165, "mean_absolute_difference_as_percent_of_the_mean_size": 17.6, "mean_absolute_difference_in_changes_between_members_as_percent_of_their_mean_size": 18.1}, "RPBE against r²SCAN+rVV10": {"on_each_member's_sign": {"agree": 2, "disagree": 0}, "on_each_pair's_order": {"agree": 1, "disagree": 0}, "mean_difference": -0.01, "mean_absolute_difference_as_percent_of_the_mean_size": 13.8, "mean_absolute_difference_in_changes_between_members_as_percent_of_their_mean_size": 22.4}}}, {"quantity": "the largest rise on the whole way from the reactants to the products, any desorption included, in eV", "methods_and_checks": ["Plane-wave PAW DFT on slabs in the DFT code, with no zero-point terms. A learned potential proposed the structures, r²SCAN+rVV10 converged them, and any other method is a single point on those. This sort of step hasn't been checked against measurements. Where 17 saddles from the same search were set against experiments, mostly for small molecules on silicon and metals, r²SCAN+rVV10's energy from the gas was off by 0.38 eV on average (70% of their mean size), and too low in 16. RPBE has no dispersion term, so can put a state that dispersion binds, as it does a large adsorbed molecule, far too high. The methods' agreement is therefore also counted without it."], "members": [{"member": "fluorinated anatase TiO₂(001), with 4.7 terminal F per nm²; site 1, Ti and O", "note": "Its own record lists a doubt. Its path starts after some of the surface's atoms have changed their bonds, whose barrier wasn't calculated. ", "r²SCAN+rVV10": 0.36, "HSE06-D3(BJ)": 0.33, "rev-vdW-DF2": 0.33, "RPBE": 0.59, "ωB97M-V": 0.42}, {"member": "fluorinated rutile SnO₂(110), with 4.7 terminal F and 4.7 bridging F per nm²; site 1, Sn and O", "note": "The reacting atom loses a halogen on the way, so the path doesn't end in the named product."}, {"member": "fluorinated rutile TiO₂(110), with 5.2 terminal F and 5.2 bridging F per nm²; site 1, Ti and O", "note": "Its own record lists a doubt. ", "r²SCAN+rVV10": 1.52, "HSE06-D3(BJ)": 1.74, "rev-vdW-DF2": 1.48, "RPBE": 1.71, "ωB97M-V": 1.79}], "agreement": {"margin": 0.03, "all methods but RPBE": {"on_each_member's_sign": {"agree": 2, "disagree": 0}, "on_each_pair's_order": {"agree": 1, "disagree": 0}}, "all methods": {"on_each_member's_sign": {"agree": 2, "disagree": 0}, "on_each_pair's_order": {"agree": 1, "disagree": 0}}, "HSE06-D3(BJ) against r²SCAN+rVV10": {"on_each_member's_sign": {"agree": 2, "disagree": 0}, "on_each_pair's_order": {"agree": 1, "disagree": 0}, "mean_difference": 0.095, "mean_absolute_difference_as_percent_of_the_mean_size": 13.3, "mean_absolute_difference_in_changes_between_members_as_percent_of_their_mean_size": 21.6}, "rev-vdW-DF2 against r²SCAN+rVV10": {"on_each_member's_sign": {"agree": 2, "disagree": 0}, "on_each_pair's_order": {"agree": 1, "disagree": 0}, "mean_difference": -0.035, "mean_absolute_difference_as_percent_of_the_mean_size": 3.7, "mean_absolute_difference_in_changes_between_members_as_percent_of_their_mean_size": 0.9}, "ωB97M-V against r²SCAN+rVV10": {"on_each_member's_sign": {"agree": 2, "disagree": 0}, "on_each_pair's_order": {"agree": 1, "disagree": 0}, "mean_difference": 0.165, "mean_absolute_difference_as_percent_of_the_mean_size": 17.6, "mean_absolute_difference_in_changes_between_members_as_percent_of_their_mean_size": 18.1}, "RPBE against r²SCAN+rVV10": {"on_each_member's_sign": {"agree": 2, "disagree": 0}, "on_each_pair's_order": {"agree": 1, "disagree": 0}, "mean_difference": 0.21, "mean_absolute_difference_as_percent_of_the_mean_size": 22.3, "mean_absolute_difference_in_changes_between_members_as_percent_of_their_mean_size": 3.4}}}, {"quantity": "the saddle's energy from the gas, in eV", "methods_and_checks": ["Plane-wave PAW DFT on slabs in the DFT code, with no zero-point terms. A learned potential proposed the structures, r²SCAN+rVV10 converged them, and any other method is a single point on those. This sort of step hasn't been checked against measurements. Where 17 saddles from the same search were set against experiments, mostly for small molecules on silicon and metals, r²SCAN+rVV10's energy from the gas was off by 0.38 eV on average (70% of their mean size), and too low in 16. RPBE has no dispersion term, so can put a state that dispersion binds, as it does a large adsorbed molecule, far too high. The methods' agreement is therefore also counted without it."], "members": [{"member": "fluorinated anatase TiO₂(001), with 4.7 terminal F per nm²; site 1, Ti and O", "note": "Its own record lists a doubt. Its path starts after some of the surface's atoms have changed their bonds, whose barrier wasn't calculated. ", "r²SCAN+rVV10": -0.12, "HSE06-D3(BJ)": 0.04, "rev-vdW-DF2": 0.01, "RPBE": 0.59, "ωB97M-V": 0.06}, {"member": "fluorinated rutile SnO₂(110), with 4.7 terminal F and 4.7 bridging F per nm²; site 1, Sn and O", "note": "The reacting atom loses a halogen on the way, so the path doesn't end in the named product."}, {"member": "fluorinated rutile TiO₂(110), with 5.2 terminal F and 5.2 bridging F per nm²; site 1, Ti and O", "note": "Its own record lists a doubt. ", "r²SCAN+rVV10": 1.3, "HSE06-D3(BJ)": 1.49, "rev-vdW-DF2": 1.3, "RPBE": 1.71, "ωB97M-V": 1.58}], "agreement": {"margin": 0.03, "all methods but RPBE": {"on_each_member's_sign": {"agree": 1, "disagree": 1}, "on_each_pair's_order": {"agree": 1, "disagree": 0}}, "all methods": {"on_each_member's_sign": {"agree": 1, "disagree": 1}, "on_each_pair's_order": {"agree": 1, "disagree": 0}}, "HSE06-D3(BJ) against r²SCAN+rVV10": {"on_each_member's_sign": {"agree": 1, "disagree": 1}, "on_each_pair's_order": {"agree": 1, "disagree": 0}, "mean_difference": 0.175, "mean_absolute_difference_as_percent_of_the_mean_size": 24.6, "mean_absolute_difference_in_changes_between_members_as_percent_of_their_mean_size": 2.1}, "rev-vdW-DF2 against r²SCAN+rVV10": {"on_each_member's_sign": {"agree": 1, "disagree": 0, "too_close_to_tell": 1}, "on_each_pair's_order": {"agree": 1, "disagree": 0}, "mean_difference": 0.065, "mean_absolute_difference_as_percent_of_the_mean_size": 9.2, "mean_absolute_difference_in_changes_between_members_as_percent_of_their_mean_size": 9.2}, "ωB97M-V against r²SCAN+rVV10": {"on_each_member's_sign": {"agree": 1, "disagree": 1}, "on_each_pair's_order": {"agree": 1, "disagree": 0}, "mean_difference": 0.23, "mean_absolute_difference_as_percent_of_the_mean_size": 32.4, "mean_absolute_difference_in_changes_between_members_as_percent_of_their_mean_size": 7.0}, "RPBE against r²SCAN+rVV10": {"on_each_member's_sign": {"agree": 1, "disagree": 1}, "on_each_pair's_order": {"agree": 1, "disagree": 0}, "mean_difference": 0.56, "mean_absolute_difference_as_percent_of_the_mean_size": 78.9, "mean_absolute_difference_in_changes_between_members_as_percent_of_their_mean_size": 21.1}}}, {"quantity": "the adsorption energy, in eV", "methods_and_checks": ["Plane-wave PAW DFT on slabs in the DFT code, with no zero-point terms. A learned potential proposed the structures, r²SCAN+rVV10 converged them, and any other method is a single point on those. This sort of step hasn't been checked against measurements. Where 17 saddles from the same search were set against experiments, mostly for small molecules on silicon and metals, r²SCAN+rVV10's energy from the gas was off by 0.38 eV on average (70% of their mean size), and too low in 16. RPBE has no dispersion term, so can put a state that dispersion binds, as it does a large adsorbed molecule, far too high. The methods' agreement is therefore also counted without it."], "members": [{"member": "fluorinated anatase TiO₂(001), with 4.7 terminal F per nm²; site 1, Ti and O", "note": "Its own record lists a doubt. Its path starts after some of the surface's atoms have changed their bonds, whose barrier wasn't calculated.", "r²SCAN+rVV10": -0.47, "HSE06-D3(BJ)": -0.29, "rev-vdW-DF2": -0.32, "RPBE": 0.37, "ωB97M-V": -0.36}, {"member": "fluorinated rutile SnO₂(110), with 4.7 terminal F and 4.7 bridging F per nm²; site 1, Sn and O", "note": "Its own record lists a doubt.", "r²SCAN+rVV10": -0.34, "HSE06-D3(BJ)": -0.33, "rev-vdW-DF2": -0.29, "RPBE": 0.02}, {"member": "fluorinated rutile TiO₂(110), with 5.2 terminal F and 5.2 bridging F per nm²; site 1, Ti and O", "note": "Its own record lists a doubt.", "r²SCAN+rVV10": -0.22, "HSE06-D3(BJ)": -0.25, "rev-vdW-DF2": -0.17, "RPBE": 0.06, "ωB97M-V": -0.2}], "agreement": {"margin": 0.03, "all methods but RPBE": {"on_each_member's_sign": {"agree": 3, "disagree": 0}, "on_each_pair's_order": {"agree": 2, "disagree": 1}}, "all methods": {"on_each_member's_sign": {"agree": 0, "disagree": 2, "too_close_to_tell": 1}, "on_each_pair's_order": {"agree": 1, "disagree": 2}}, "HSE06-D3(BJ) against r²SCAN+rVV10": {"on_each_member's_sign": {"agree": 3, "disagree": 0}, "on_each_pair's_order": {"agree": 2, "disagree": 1}, "mean_difference": 0.0533, "mean_absolute_difference_as_percent_of_the_mean_size": 21.4, "mean_absolute_difference_in_changes_between_members_as_percent_of_their_mean_size": 84.0}, "rev-vdW-DF2 against r²SCAN+rVV10": {"on_each_member's_sign": {"agree": 3, "disagree": 0}, "on_each_pair's_order": {"agree": 2, "disagree": 0, "too_close_to_tell": 1}, "mean_difference": 0.0833, "mean_absolute_difference_as_percent_of_the_mean_size": 24.3, "mean_absolute_difference_in_changes_between_members_as_percent_of_their_mean_size": 40.0}, "ωB97M-V against r²SCAN+rVV10": {"on_each_member's_sign": {"agree": 2, "disagree": 0}, "on_each_pair's_order": {"agree": 1, "disagree": 0}, "mean_difference": 0.065, "mean_absolute_difference_as_percent_of_the_mean_size": 18.8, "mean_absolute_difference_in_changes_between_members_as_percent_of_their_mean_size": 36.0}, "RPBE against r²SCAN+rVV10": {"on_each_member's_sign": {"agree": 0, "disagree": 2, "too_close_to_tell": 1}, "on_each_pair's_order": {"agree": 1, "disagree": 2}, "mean_difference": 0.493, "mean_absolute_difference_as_percent_of_the_mean_size": 143.7, "mean_absolute_difference_in_changes_between_members_as_percent_of_their_mean_size": 224.0}}}, {"quantity": "the reaction energy, in eV", "methods_and_checks": ["Plane-wave PAW DFT on slabs in the DFT code, with no zero-point terms. A learned potential proposed the structures, r²SCAN+rVV10 converged them, and any other method is a single point on those. This sort of step hasn't been checked against measurements. Where 17 saddles from the same search were set against experiments, mostly for small molecules on silicon and metals, r²SCAN+rVV10's energy from the gas was off by 0.38 eV on average (70% of their mean size), and too low in 16. RPBE has no dispersion term, so can put a state that dispersion binds, as it does a large adsorbed molecule, far too high. The methods' agreement is therefore also counted without it."], "members": [{"member": "fluorinated anatase TiO₂(001), with 4.7 terminal F per nm²; site 1, Ti and O", "note": "Its own record lists a doubt. Its path starts after some of the surface's atoms have changed their bonds, whose barrier wasn't calculated. Its path ends as *TiF–Cl + H (on 1 O). ", "r²SCAN+rVV10": -0.81, "HSE06-D3(BJ)": -0.67, "rev-vdW-DF2": -0.59, "RPBE": 0.04, "ωB97M-V": -0.73}, {"member": "fluorinated rutile SnO₂(110), with 4.7 terminal F and 4.7 bridging F per nm²; site 1, Sn and O", "note": "Its own record lists a doubt. It's to the lowest product found, which is at another bond or site than the path. The lowest product also has Sn136–F151 formed, which its energy includes.", "r²SCAN+rVV10": 1.01, "HSE06-D3(BJ)": 1.13, "rev-vdW-DF2": 1.13, "RPBE": 2.0}, {"member": "fluorinated rutile TiO₂(110), with 5.2 terminal F and 5.2 bridging F per nm²; site 1, Ti and O", "note": "Its own record lists a doubt. Its path ends as *TiF–Cl + H (on 1 O). ", "r²SCAN+rVV10": 1.09, "HSE06-D3(BJ)": 1.22, "rev-vdW-DF2": 1.12, "RPBE": 1.47, "ωB97M-V": 1.24}], "agreement": {"margin": 0.03, "all methods but RPBE": {"on_each_member's_sign": {"agree": 3, "disagree": 0}, "on_each_pair's_order": {"agree": 2, "disagree": 0, "too_close_to_tell": 1}}, "all methods": {"on_each_member's_sign": {"agree": 2, "disagree": 1}, "on_each_pair's_order": {"agree": 2, "disagree": 1}}, "HSE06-D3(BJ) against r²SCAN+rVV10": {"on_each_member's_sign": {"agree": 3, "disagree": 0}, "on_each_pair's_order": {"agree": 3, "disagree": 0}, "mean_difference": 0.13, "mean_absolute_difference_as_percent_of_the_mean_size": 13.4, "mean_absolute_difference_in_changes_between_members_as_percent_of_their_mean_size": 1.1}, "rev-vdW-DF2 against r²SCAN+rVV10": {"on_each_member's_sign": {"agree": 3, "disagree": 0}, "on_each_pair's_order": {"agree": 2, "disagree": 0, "too_close_to_tell": 1}, "mean_difference": 0.123, "mean_absolute_difference_as_percent_of_the_mean_size": 12.7, "mean_absolute_difference_in_changes_between_members_as_percent_of_their_mean_size": 10.0}, "ωB97M-V against r²SCAN+rVV10": {"on_each_member's_sign": {"agree": 2, "disagree": 0}, "on_each_pair's_order": {"agree": 1, "disagree": 0}, "mean_difference": 0.115, "mean_absolute_difference_as_percent_of_the_mean_size": 12.1, "mean_absolute_difference_in_changes_between_members_as_percent_of_their_mean_size": 3.7}, "RPBE against r²SCAN+rVV10": {"on_each_member's_sign": {"agree": 2, "disagree": 1}, "on_each_pair's_order": {"agree": 2, "disagree": 1}, "mean_difference": 0.74, "mean_absolute_difference_as_percent_of_the_mean_size": 76.3, "mean_absolute_difference_in_changes_between_members_as_percent_of_their_mean_size": 32.1}}}]}